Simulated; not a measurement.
{"formula": "CuUO4", "space_group": "P2_1/c", "property": "altermagnetism and spin splitting", "method": {"name": "r²SCAN+U (U = 3 eV on Cu)", "program": "dft", "known_error": "Its classing of a given order agreed with a second analysis for all 137 antiferromagnets in our tests, so it is as sure as the calculated order and structure."}, "notes": ["In the calculated order, spins are opposed in half of the Cu–Cu pairs at 3.99 Å and in all at 4.97 Å. The real crystal's pattern can be another.", "The values leave out spin–orbit coupling.", "The remaining notes are on the crystal's structure and ground state.", "In our tests on ten oxides and oxychlorides of divalent Cu, the gap in r²SCAN with a U missed measured ones by 0.4 eV on average, and was from 1.0 too narrow to 0.4 too wide.", "With spin–orbit coupling a gap in r²SCAN+U is usually too narrow, so it needn't be nearer the real one than the gap without.", "r²SCAN+U can choose the wrong magnetic order, or give one to a crystal that really has none."], "values": {"is_altermagnet": false, "largest_spin_moment_within_a_sphere_μB": 0.69, "best_other_order_less_best_altermagnet_meV_per_magnetic_atom": -2.1}, "structure": {"cell": {"a": 5.473, "b": 4.975, "c": 6.228, "beta": 111.77}, "sites": [["Cu", "2a", 0, 0, 0], ["U", "2d", 0.5, 0, 0.5], ["O", "4e", 0.1861, 0.2039, 0.42], ["O", "4e", 0.3317, 0.6815, 0.6597]], "relaxed_in": "r²SCAN+U (U = 3 eV on Cu)", "starting_structure": "a calculated one from the Materials Project"}, "ground_state": {"method": "r²SCAN+U", "program": "dft", "energy_above_hull_meV_per_atom": 6, "magnetic_order": "antiferromagnetic"}, "notes_on_the_results": {"notes": ["It isn't an altermagnet, since a translation takes one spin's atoms to the other's, which makes the two spins' bands the same at every k-point. Of the orders that were searched, the best altermagnet lies 2.1 meV per Cu higher. That compares the best order of each sort on the structure and k-points of the search's rougher runs, and so leaves out what each gains by relaxing."]}}